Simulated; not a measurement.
{"formula": "SrNiSi", "space_group": "P2_13", "property": "Bader charges", "method": {"name": "r²SCAN, with Bader's analysis of the density", "program": "our DFT code", "known_error": "In our tests on over 100 crystals, our DFT code's and VASP's mean charges of an element differed by 0.01 e in the median, and by about 0.3 e at most, in perchlorates, where our DFT code's match a calculation with all the electrons."}, "notes": ["A Bader charge is not an oxidation state: in a salt it's usually smaller, and in an alloy it also counts how the atoms share the space.", "Our own script averages the atoms' charges, and gives any maximum of the density on a bond between two like atoms of a non-metal or metalloid to those atoms.", "Electrons between the atoms, as in an electride, count as an atom's unless the density has a maximum there."], "values": {"mean_charges_e": {"Sr": 1.33, "Ni": -0.95, "Si": -0.39}, "mean_basin_volumes_Å3": {"Sr": 19.3, "Ni": 20.2, "Si": 22.7}}, "structure": {"cell": {"a": 6.287}, "sites": [["Sr", "4a", 0.1105, 0.1105, 0.1105], ["Ni", "4a", 0.8431, 0.8431, 0.8431], ["Si", "4a", 0.4035, 0.4035, 0.4035]], "relaxed_in": "r²SCAN", "starting_structure": "a calculated one from the Open Quantum Materials Database"}, "ground_state": {"method": "r²SCAN", "program": "our DFT code", "energy_above_hull_meV_per_atom": 0, "magnetic_order": "none"}, "run_times": {"this_property": ["Our DFT code, r²SCAN single point with Bader charges (12 atoms, 432 k-points): 37 s on 4 vCPUs (AMD EPYC)."]}}